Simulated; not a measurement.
{"formula": "LiZrCoSn", "space_group": "F-43m", "property": "relaxed structure and formation energy", "method": {"name": "r²SCAN", "program": "dft", "known_error": "On alloys and other crystals with few anions or none in our tests, it missed measured formation enthalpies by 0.05 eV per atom and volumes by 1.5% on average. Its competing phases and elements may have used any of our builds. Put on one zero, their energies agreed within 0.13 meV per atom in nine of ten, but about one magnetic run in fifty ended in another state."}, "notes": ["A learned potential took the relaxation's first steps, and DFT finished it. No distortion of lower symmetry was looked for, except any that an order of spins or orbitals brings, so the crystal may be unstable against one.", "The values with spin–orbit coupling rest on a further run, with no atom moved. All the others leave it out.", "The hull is built from a list of measured and predicted phases of these elements, in the same method. Most of those were relaxed by a learned potential and then loosely by DFT, which in a few left the potential's cell as it was.", "In our tests the cohesive energies of 22 transition metals missed by 0.4 eV per atom on average, and a compound carries its elements' errors in proportion.", "Our list of phases has no other structure of this formula, so none was compared.", "r²SCAN puts the magnetic metals Cr, Fe and Co too low in energy beside many of their compounds, so one that has been made can seem unstable, most of all where that element is among its competing phases. In our tests, the formation energies of CoSb, Co₂P, Zr₂Co, HfCo₂, FeGe, FeSi and Cr₃Si lay about 0.1 to 0.2 eV per atom above measured ones, but those of Pt's alloys with Cr or Fe (CrPt₃, FePt, FePt₃ and Fe₃Pt) lay about as far below.", "In an intermetallic compound, boride, carbide or silicide of a transition metal, the gap in r²SCAN can be too wide as well as too narrow."], "values": {"formation_energy_eV_per_atom": -0.453, "energy_above_hull_meV_per_atom": 0, "cohesive_energy_eV_per_atom": 4.27, "band_gap_eV": 1.13, "gap_is_direct": false, "least_direct_gap_eV": 1.75, "density_g_per_cm3": 7.46, "volume_Å3_per_atom": 15.35, "magnetic_order": "none", "formation_energy_with_spin_orbit_eV_per_atom": -0.453, "band_gap_with_spin_orbit_eV": 1.13, "least_direct_gap_with_spin_orbit_eV": 1.71, "dimensions_of_bonding": 3, "is_polar": false, "nearest_neighbours_Å": {"Li–Sn": 2.71, "Zr–Co": 2.71}, "neighbours": {"Li": "4 Sn at 2.71 Å, 4 Zr at 2.71 Å and 6 Co at 3.13 Å", "Zr": "4 Co at 2.71 Å, 4 Li at 2.71 Å and 6 Sn at 3.13 Å", "Co": "4 Zr at 2.71 Å, 4 Sn at 2.71 Å and 6 Li at 3.13 Å", "Sn": "4 Li at 2.71 Å, 4 Co at 2.71 Å and 6 Zr at 3.13 Å"}, "lowest_mixture_of_other_formulas": [{"formula": "Co2ZrSn", "space_group": "Fm-3m", "share_of_atoms": 0.417, "formation_energy_eV_per_atom": -0.396, "structure_is_from": "the Materials Project"}, {"formula": "Li3Sn", "space_group": "R-3m", "share_of_atoms": 0.333, "formation_energy_eV_per_atom": -0.432, "structure_is_from": "our own calculations"}, {"formula": "Zr5Sn3", "space_group": "P6_3/mcm", "share_of_atoms": 0.167, "formation_energy_eV_per_atom": -0.633, "structure_is_from": "the Materials Project"}, {"formula": "ZrCo", "space_group": "Pm-3m", "share_of_atoms": 0.083, "formation_energy_eV_per_atom": -0.318, "structure_is_from": "the Materials Project"}], "energy_above_that_mixture_meV_per_atom": -12}, "structure": {"cell": {"a": 6.263}, "sites": [["Li", "4a", 0, 0, 0], ["Zr", "4c", 0.25, 0.25, 0.25], ["Co", "4b", 0.5, 0.5, 0.5], ["Sn", "4d", 0.75, 0.75, 0.75]], "relaxed_in": "r²SCAN", "before_relaxation": {"source": "a calculated one from the Open Quantum Materials Database", "space_group": "F-43m", "cell": {"a": 6.296}, "sites": [["Li", "4a", 0, 0, 0], ["Zr", "4c", 0.25, 0.25, 0.25], ["Co", "4b", 0.5, 0.5, 0.5], ["Sn", "4d", 0.75, 0.75, 0.75]]}}, "notes_on_the_results": {"notes": ["The formation energy is relative to bcc Li, ω-Zr (lower in r²SCAN than its usual form), ferromagnetic fcc Co (lower in r²SCAN than its usual form) and grey Sn.", "The relaxed crystal is itself among the listed phases, one from Alexandria.", "No moments survive from a start with parallel spins.", "The band gap is indirect, from L to X. The least direct gap lies at a point near k = (1, 0.33, 0). Here k is in the reciprocal axes of the conventional cell."]}, "run_times": {"relaxation_and_ground_state": ["The learned potential PET-OMat, first guess at the structure, which DFT may not use (4 atoms): 10 s on 4 vCPUs (Intel Xeon).", "r²SCAN single point, 3 runs (4 atoms): from 4 s (5×5×5 k-mesh) to 5 s (9×9×9 k-mesh) on 4 vCPUs (AMD EPYC), summing to 14 s.", "r²SCAN relaxation (4 atoms, 5×5×5 k-mesh, 4 steps): 5 s on 4 vCPUs (AMD EPYC).", "r²SCAN single point with band energies, 2 runs (4 atoms, 5×5×5 k-mesh): 4 s (bands at 17 k-points) and 6 s (bands at 47 k-points) on 4 vCPUs (AMD EPYC).", "r²SCAN+SOC single point with band energies, 2 runs (4 atoms, 5×5×5 k-mesh, bands at 10 k-points): 6 to 7 s each on 4 vCPUs (AMD EPYC).", "Together these used 3.5 vCPU-minutes."]}}